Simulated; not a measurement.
{"formula": "RbScP2S7", "space_group": "C2", "property": "electric field gradients and quadrupole couplings", "method": {"name": "r²SCAN+rVV10", "program": "dft", "known_error": "In our tests on 74 crystals, 83 quadrupole couplings of various elements lay typically 10% from the measured ones, and within 25% four times in five, though small ones can be far off."}, "notes": ["The gradients are for atoms at rest. Vzz is the tensor's principal value of largest size. A coupling is the size of eQVzz/h, for the isotope's tabulated quadrupole moment Q (Stone, IAEA, INDC(NDS)-0833, 2021). A site's number counts its element's sites in the structure's order.", "The remaining notes are on the crystal's structure and ground state.", "The gap in r²SCAN+rVV10 is typically 20 to 30% too narrow, by our tests."], "values": {"sites": {"Rb": {"Vzz_1e21_V_per_m2": 3.1, "asymmetry": 0.58, "isotope": "87Rb", "quadrupole_coupling_size_MHz": 10.0, "highest_NQR_line_MHz": 5.28}, "Sc": {"Vzz_1e21_V_per_m2": -1.01, "asymmetry": 0.39, "Vzz_axis": "at 20° to its shortest bond (to S)", "isotope": "45Sc", "quadrupole_coupling_size_MHz": 5.35, "highest_NQR_line_MHz": 1.13}, "P": {"Vzz_1e21_V_per_m2": 3.4, "asymmetry": 0.15}, "S1": {"Vzz_1e21_V_per_m2": -20.4, "asymmetry": 0.57, "isotope": "33S", "quadrupole_coupling_size_MHz": 34.3, "highest_NQR_line_MHz": 18.1}, "S2": {"Vzz_1e21_V_per_m2": 18.8, "asymmetry": 0.12, "isotope": "33S", "quadrupole_coupling_size_MHz": 31.5, "highest_NQR_line_MHz": 15.8}, "S3": {"Vzz_1e21_V_per_m2": 17.4, "asymmetry": 0.05, "isotope": "33S", "quadrupole_coupling_size_MHz": 29.3, "highest_NQR_line_MHz": 14.6}, "S4": {"Vzz_1e21_V_per_m2": 18.0, "asymmetry": 0.19, "isotope": "33S", "quadrupole_coupling_size_MHz": 30.3, "highest_NQR_line_MHz": 15.2}}}, "structure": {"cell": {"a": 8.711, "b": 9.855, "c": 6.413, "beta": 98.2}, "sites": [["Rb", "2a", 0, 0, 0], ["Sc", "2b", 0, 0.6114, 0.5], ["P", "4c", 0.1961, 0.2593, 0.5892], ["S", "2b", 0, 0.1287, 0.5], ["S", "4c", 0.1337, 0.4229, 0.7455], ["S", "4c", 0.1673, 0.6393, 0.2055], ["S", "4c", 0.2018, 0.7867, 0.6704]], "relaxed_in": "r²SCAN+rVV10", "starting_structure": "a calculated one from the Open Quantum Materials Database"}, "ground_state": {"method": "r²SCAN+rVV10", "program": "dft", "energy_above_hull_meV_per_atom": 0, "magnetic_order": "none"}, "run_times": {"this_property": ["r²SCAN+rVV10 single point with electric field gradients (11 atoms, 150 k-points): 9 s on 16 vCPUs (AMD EPYC)."]}}